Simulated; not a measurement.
{"formula": "YPdAs", "space_group": "P-62m", "property": "band gap", "method": {"name": "HSE06, without phonons or spin–orbit coupling", "program": "dft", "known_error": "In our tests HSE06 closed several narrow gaps, of up to 0.3 eV, and an optical one of 0.75 eV. A zero can also be false where the real crystal has a lower symmetry."}, "caution": "The crystal's structure or ground state is in some doubt; see the notes after the results.", "structure": {"cell": {"a": 7.081, "c": 4.008}, "sites": [["Y", "3f", 0.4018, 0, 0], ["Pd", "3g", 0.7345, 0, 0.5], ["As", "1a", 0, 0, 0], ["As", "2d", "1/3", "2/3", 0.5]], "relaxed_in": "r²SCAN", "starting_structure": "a calculated one from the Alexandria database"}, "values": {"band_gap_eV": 0.0}, "ground_state": {"method": "r²SCAN", "program": "dft", "energy_above_hull_meV_per_atom": 13, "band_gap_eV": 0.0, "magnetic_order": "none"}, "notes_on_the_results": {"notes": ["The valence and conduction bands overlap, by at least 0.15 eV.", "The remaining notes are on the crystal's structure and ground state.", "Another structure of this formula, one built by analogy with a form of TbPdAs, in space group Pnma, lies 13 meV per atom below the crystal."]}, "run_times": {"this_property": ["HSE06 single point with band energies (9 atoms, 112 k-points, bands at 7 k-points): 43 s on 16 vCPUs (AMD EPYC)."]}}